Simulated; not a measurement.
{"formula": "C4H12BrN", "space_group": "P4/nmm", "property": "effective masses", "method": {"name": "r²SCAN+rVV10 without spin–orbit coupling or phonons, as the bare bands' conductivity masses, averaged over each edge's carriers at 300 K", "program": "The DFT code and BoltzTraP2 26.3.1"}, "notes": ["A carrier's mass is the harmonic mean over directions.", "The distance to the next band is the least at one k-point, among the states within 0.1 eV of the edge.", "Spin–orbit coupling splits a degenerate valence top, and can make the holes' density-of-states mass lighter.", "The remaining notes are on the crystal's structure and ground state.", "In a crystal of molecules, the gap in r²SCAN+rVV10 was typically 35 to 45% narrower than by G₀W₀ in our tests."], "caution": "Some of these results are doubtful; see the notes after them.", "structure": {"origin_choice": 2, "cell": {"a": 7.547, "c": 5.385}, "sites": [["C", "8i", 0.25, 0.5892, 0.1614], ["H", "8i", 0.25, 0.0274, 0.0423], ["H", "16k", 0.0929, 0.6313, 0.7238], ["N", "2a", 0.75, 0.25, 0], ["Br", "2c", 0.25, 0.25, 0.6215]], "relaxed_in": "r²SCAN+rVV10", "starting_structure": "a measured one from the Crystallography Open Database"}, "values": {"electron_mass_mₑ": 0.79, "electron_masses_by_direction_mₑ": {"in the ab plane": 0.58, "along c": 3.0}, "electron_density_of_states_mass_mₑ": 0.94, "effective_density_of_conduction_states_at_300_K_per_cm3": 2.3e+19, "conduction_bottom_at": "Γ", "distance_to_the_next_conduction_band_eV": 0.75, "hole_mass_mₑ": 8.5, "hole_masses_by_direction_mₑ": {"in the ab plane": 7.9, "along c": 10}, "hole_density_of_states_mass_mₑ": 18, "effective_density_of_valence_states_at_300_K_per_cm3": 1.9e+21, "valence_top_at": "A", "distance_to_the_next_valence_band_eV": 0.0}, "ground_state": {"method": "r²SCAN+rVV10", "program": "dft", "energy_above_hull_meV_per_atom": 104, "magnetic_order": "none"}, "notes_on_the_results": {"notes": ["Two bands meet at the valence top, to within 5 meV."], "on_the_method": {"known_error": "We have no test on crystals of molecules or on bands as narrow as its holes', whose masses depend strongly on the functional, and whose real carriers often hop as small polarons."}}, "run_times": {"this_property": ["r²SCAN+rVV10 single point with band energies, 5 runs (36 atoms, 45 k-points): from 5 s (bands at 149 k-points) to 19 s (bands at 320 k-points) on 16 vCPUs, summing to 54 s.", "BoltzTraP2, band interpolation and Boltzmann transport (36 atoms, 7 bands, 344 irreducible k-points): 4 s on 4 vCPUs (Intel Xeon).", "Together these used 15 vCPU-minutes."]}}